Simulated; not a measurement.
{"formula": "Ag5Au6In", "space_group": "Immm", "property": "orbital make-up of the electronic states", "method": {"name": "r²SCAN, with Löwdin's projections of the states", "program": "our DFT code", "known_error": "In our tests on 61 crystals, our DFT code and VASP agreed within 0.05 eV on a centre and 1 point on a share nine times in ten, but another choice of orbitals often changes a share by 10 to 60% of itself, and typically moves a centre by 0.1 eV, or by 0.3 for an early metal's d and 0.7 for a metal's p."}, "notes": ["Our DFT code projects the states on free atoms' orbitals, made orthogonal by Löwdin's method, and our own script averages over energy, so counts and shares are approximate.", "A shell's centre is the mean energy of the middle 80% of its filled states, over all its element's atoms, and its marks are the means around their 10% and 90% points. Its count includes its share of the bonds, so a formally empty shell has one too.", "Energies are from the Fermi level, and states are counted down to −12 eV, or −17 for In 5s and In 5p. A shell may have gaps between its marks, so its centre is a mean and needn't be a level. Weight in a distant band can pull a mark far out, and the centre too.", "Densities of states are of both spins, and are converged to about 5%, except beside narrow peaks and in dips. Those at the Fermi level are averaged over about 0.1 eV, so beside a steep edge they take in its tail.", "These states are calculated without spin–orbit coupling, which would split Au 5d and In 5p."], "caution": "Some of these results are doubtful; see the notes after them.", "structure": {"cell": {"a": 4.142, "b": 8.253, "c": 12.426}, "sites": [["Ag", "2a", 0, 0, 0], ["Ag", "4i", 0, 0, 0.328], ["Ag", "4j", 0.5, 0, 0.1637], ["Au", "4h", 0, 0.2486, 0.5], ["Au", "8l", 0, 0.2514, 0.1672], ["In", "2d", 0.5, 0, 0.5]], "relaxed_in": "r²SCAN", "starting_structure": "a calculated one from the Alexandria database"}, "values": {"filled_shells": {"Ag 4d": {"electrons_per_atom": 9.9, "centre_eV": -4.7, "lower_mark_eV": -6.3, "upper_mark_eV": -3.1}, "Au 5d": {"electrons_per_atom": 9.8, "centre_eV": -4.48, "lower_mark_eV": -6.2, "upper_mark_eV": -2.8}, "In 5s": {"electrons_per_atom": 1.4, "centre_eV": -6.16, "lower_mark_eV": -9.0, "upper_mark_eV": -1.0}, "In 5p": {"electrons_per_atom": 2.5, "centre_eV": -4.09, "lower_mark_eV": -7.3, "upper_mark_eV": -0.5}}, "states_at_the_fermi_level_per_eV_per_atom": 0.28, "mean_states_per_eV_per_atom_in_ranges_from_the_fermi_level": {"−1.5 to 0 eV": 0.26, "−0.3 to 0 eV": 0.28, "0 to 0.3 eV": 0.27, "0 to 1.5 eV": 0.26}, "shares_at_the_fermi_level_percent": {"Au 5d": 16, "In 5p": 15, "Ag 4d": 7, "In 5s": 4, "the rest": 58}, "states_at_the_fermi_level_per_eV_per_atom_of_its_element": {"Ag 4d": 0.047, "Au 5d": 0.091, "In 5s": 0.15, "In 5p": 0.52}}, "ground_state": {"method": "r²SCAN", "program": "our DFT code", "energy_above_hull_meV_per_atom": 13, "magnetic_order": "none"}, "notes_on_the_results": {"notes": ["Within 1.5 eV of the Fermi level the density of states, per eV and atom and averaged over about 0.1 eV, is highest (0.29) at −0.10 eV. Within 1.5 eV of the Fermi level it is lowest (0.23) at −0.95 eV.", "The rest of the states lies in shells that aren't named, such as most elements' outer s, or in no orbital, as between the atoms. At the Fermi level it is so large that the named shells are a poor description. Most metals' empty p shells aren't projected on, so their neighbours' counts and shares take in part of that weight."]}, "run_times": {"this_property": ["Our DFT code, r²SCAN single point with density of states (12 atoms, 10×10×10 k-mesh, 18×18×18 k-mesh for the density of states): 86 s on 16 vCPUs (AMD EPYC)."]}}